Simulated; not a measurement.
{"formula": "TiCu2Zn2", "space_group": "Immm", "property": "magnetic ground state among collinear orders", "method": {"name": "r²SCAN", "program": "dft", "known_error": "On metals with no moment on V to Ni or in an f shell in our tests, it told rightly whether a magnet has a net moment or is an antiferromagnet in 4 of 7, gave moments to 7 of 18 that have no magnetic order, and made weak magnets' moments several times too large. Its competing phases and elements may have used any of our builds. Put on one zero, their energies agreed within 0.13 meV per atom in nine of ten, but about one magnetic run in fifty ended in another state."}, "notes": ["The moments are spins alone, and a site's is that within a sphere whose radius is about 0.4 of its atom's shortest bond."], "caution": "Some of these results are doubtful; see the notes after them.", "values": {"magnetic_order": "antiferromagnetic", "kind_of_order_is_decided_in_this_method": false, "net_moment_μB_per_formula_unit": 0.0, "site_moments_μB": {"Ti": [0.5, -0.5]}, "list_of_orders": [{"order": "the ground state's order (spins opposed in all of the Ti–Ti pairs at 6.38 Å)", "energy_meV_per_magnetic_atom": -1.5}, {"order": "no moments", "energy_meV_per_magnetic_atom": 0}]}, "structure": {"cell": {"a": 2.74, "b": 4.232, "c": 11.659}, "sites": [["Ti", "2a", 0, 0, 0], ["Cu", "4j", 0.5, 0, 0.2117], ["Zn", "4i", 0, 0, 0.3941]], "relaxed_in": "r²SCAN", "starting_structure": "a calculated one from the Alexandria database"}, "ground_state": {"method": "r²SCAN", "program": "dft", "energy_above_hull_meV_per_atom": 83}, "notes_on_the_results": {"notes": ["By their coarse meshes of k-points, the list's energies can be several meV off.", "The magnetic order is undecided, since the lowest states are too close to rank with confidence. The values are for one of them. Spins are parallel out to 5.48 Å, and opposed in all of the Ti–Ti pairs at 6.35 Å and in none at 6.92 Å. The spins form alternating (001) layers, 5.8 Å apart. Only some starts reach its moments, and DFT often gives such a metal moments that the real one lacks, so this one's may not be real.", "This is the lowest state found from eight collinear starts. The list's distances and energies, per Ti, are from rougher runs with fewer k-points, on the structure relaxed from parallel spins. With the two compared states relaxed and with the full k-points, this state lies 3.5 meV per Ti below the state without moments."]}}